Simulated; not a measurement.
{"formula": "La3Au3Sb4", "space_group": "I-43d", "property": "band gap", "method": {"name": "HSE06, without phonons or spin–orbit coupling, but for the values that name the coupling", "program": "dft"}, "notes": ["HSE06's band edges were sought on its k-mesh, at points where the ground state's bands lie at or near their edges, and where its own levels pointed to a narrower gap. So a place that symmetry doesn't fix is usually taken from those bands, and is only rough.", "The change that spin–orbit coupling makes to the gap is from HSE06 made self-consistent with it.", "HSE06's band edges weren't searched for again with the coupling, so its gap with that may really be narrower.", "In our tests on 16 gaps under 4 eV, HSE06 with the coupling was 0.2 eV narrower than measured on average, and it can be 1 eV narrower in an ionic crystal.", "Coordinates of k are in the reciprocal axes of the conventional cell."], "caution": "The crystal's structure or ground state is in some doubt; see the notes after the results.", "values": {"band_gap_eV": 0.91, "gap_type": "indirect", "valence_top_at": "near k = (0.34, 0, 0)", "conduction_bottom_at": "Γ", "least_direct_gap_eV": 1.04, "least_direct_gap_at": "Γ", "band_gap_with_spin_orbit_eV": 0.76, "least_direct_gap_with_spin_orbit_eV": 0.91}, "measured": ["Measured: band gap 0.15 eV (polycrystal, optical reflectivity).", "Measured: smallest direct gap 0.7 eV (polycrystal, optical reflectivity)."], "structure": {"cell": {"a": 10.158}, "sites": [["La", "12a", 0.375, 0, 0.25], ["Au", "12b", 0.875, 0, 0.25], ["Sb", "16c", 0.0846, 0.0846, 0.0846]], "relaxed_in": "r²SCAN+rVV10", "starting_structure": "a calculated one from the Materials Project"}, "ground_state": {"method": "r²SCAN+rVV10", "program": "dft", "energy_above_hull_meV_per_atom": 0, "band_gap_eV": 0.75, "band_gap_with_spin_orbit_eV": 0.64, "magnetic_order": "none"}, "notes_on_the_results": {"notes": ["At their nearest, the two edges' k-points lie 0.21 Å⁻¹ apart.", "The remaining notes are on the crystal's structure and ground state.", "The ground state's band edges weren't searched for again with spin–orbit coupling, so its gap with that may be too wide."], "on_the_method": {"known_error": "In our tests on 27 semiconductors to which it gave under 1 eV, HSE06 missed the measured gap by 0.2 eV on average."}}, "run_times": {"this_property": ["HSE06 single point with band energies, 2 runs (20 atoms): 30 s (2×2×2 k-mesh, bands at 1 k-point) and 70 s (3×3×3 k-mesh, bands at 3 k-points) on 16 vCPUs (AMD EPYC).", "HSE06+SOC single point with band energies (20 atoms, 2×2×2 k-mesh, bands at 1 k-point): 2.7 min on 32 vCPUs (AMD EPYC).", "Together these used 1.9 vCPU-hours."]}}